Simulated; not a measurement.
{"formula": "YVO4", "space_group": "I4_1/a", "property": "point defect", "of": {"defect": "Si on V's site"}, "method": {"name": "r²SCAN supercell at one k-point, searched from several starting structures in PBEsol, relaxed in VASP, given its energies by single points in our DFT code, corrected for its size, and set against HSE06's band edges", "program": "VASP 6.6.1 for the supercells' structures, with our DFT code for their energies, our DFT code for the band edges and the permittivity, and pydefect 0.10.1 for the correction", "known_error": "Twenty-four acceptors' levels were 0.26 eV from measured ones on average, and mostly too deep, and localised holes were up to 0.8 eV too deep; formation energies were 0.5 eV off for Schottky and Frenkel pairs, nearly all in halides, and a like calculation of neutral oxygen vacancies was 0.8 eV off. All those tests but the oxygen vacancies' had VASP's energies for the supercells, and not our DFT code's. The cells weren't relaxed again in our DFT code, which would usually change the energies only slightly. A capture's relaxation and emission peak are more sensitive to that."}, "notes": ["Charges from +3 to −1 were calculated, in a supercell of 60 atoms whose images lie 9.7 Å apart. There, at one mean-value k-point, away from Γ, VASP relaxed 17 defect structures with PBEsol, and then, with r²SCAN, the best at each charge that the defect held. A relaxation stops, often at its first step in the second functional, once it is predicted to gain under 4 meV more in the first or 8 meV in the second, and that gain is counted. One that runs out of steps may have up to 50 meV left. The size correction (after Kumagai and Oba) uses a static permittivity of 12.0 to 17.4 by axis.", "This Si has no valence electron left to give once the defect's charge is −1, so at +1 the further holes are on the host's atoms, some of which may have formed a new bond. Only the nearest neighbours are listed, so longer bonds may be left out. In such a compound of V, HSE06's gap may be too wide as well as too narrow, and the levels' depths err with it. The edges' error also passes into the formation energies of charged states, and of those with a shallow or localised carrier.", "The remaining notes are on the crystal's structure and ground state.", "A real form can lie above another if it is made at high pressure or temperature. DFT can also misrank two forms, as r²SCAN puts rutile above anatase, and hcp Co above bcc.", "In our tests on thirteen oxides of pentavalent V, the gap in r²SCAN was from 13% narrower than the measured one to 30% wider, and more often wider."], "caution": "Some of these results are doubtful; see the notes after them.", "values": {"host_band_gap_eV": 4.4, "stable_charges": [1, 0, -1], "further_charges_may_be_stable": true, "transition_levels": [{"charges": "+1/0", "above_valence_band_eV": null, "below_conduction_band_eV": null}, {"charges": "0/-1", "above_valence_band_eV": 1.29, "below_conduction_band_eV": 3.11, "kind": "hole localised at the defect"}], "formation_energy_with_fermi_level_at_valence_band_top_eV": {"+1": null, "0": 1.57, "-1": 2.86}, "formation_energy_with_fermi_level_in_mid_gap_eV": 0.66, "growth_for_these_energies": {"favours_the_defect": "most", "chemical_potentials_from_elements_at_0_K_eV": {"Si": -6.86, "V": -6.66}, "in_equilibrium_with": ["O₂ gas at 1000 K and 1 bar", "solid Y₂Si₂O₇ from the Materials Project"]}, "unpaired_electrons": {"+1": null, "0": 1, "-1": 0}, "capture_of_a_carrier": {"charge_before": 0, "captures": "electron", "zero_phonon_line_eV": 3.11, "relaxation_energy_eV": 1.05, "mean_phonon_energy_meV": 62, "huang_rhys_factor": 17.1, "classical_barrier_to_nonradiative_capture_eV": 1.0, "emission_peak_if_radiative_eV": 2.06, "emission_width_at_300_K_eV": 0.66}}, "structure": {"origin_choice": 2, "cell": {"a": 5.028, "c": 11.203}, "sites": [["Y", "4a", 0, 0.25, 0.125], ["V", "4b", 0, 0.25, 0.625], ["O", "16f", 0.1446, 0.0034, 0.2946]], "relaxed_in": "r²SCAN", "starting_structure": "a calculated one from the Materials Project"}, "ground_state": {"method": "r²SCAN", "program": "our DFT code", "energy_above_hull_meV_per_atom": 24, "magnetic_order": "none"}, "notes_on_the_results": {"notes": ["Aligned by the mean electrostatic potential, HSE06's valence-band top lies 0.71 eV below r²SCAN's, and its conduction-band bottom 0.56 eV above r²SCAN's, whose gap is 3.14 eV with the supercell's settings. Unless it is said below, a deep level stays put while those edges move, so its depth changes by that edge's shift.", "The formation energies and levels are from single points in our DFT code with r²SCAN, at the same k-point, on the structures that VASP relaxed: the perfect cell's and the defect's at charges of +2, +1, 0 and −1, and also as the trapped hole distorts it. The elements' energies are our DFT code's too, as the chemical potentials are. The structures, the spins, the orbitals that decide which states count and the relaxation that follows a capture are VASP's. So are r²SCAN's own gap and band edges above, and the energy by which the perfect crystal traps a carrier, which therefore compares only roughly with the energies here.", "The level (+1/0) isn't settled, since if the localised hole comes out too deep, it comes out too near the valence band. At the level (0/−1) the hole is localised on a single O (one with 1 Si and 2 Y neighbours). Its energy is taken from the orbital that it empties, in the distorted cell with that orbital filled, since r²SCAN would spread it out, and moves with the valence-band top from r²SCAN to HSE06.", "At a charge of −1, it has 4 O at 1.67 Å, where V had 4 O at 1.72 Å. At a charge of +1, it has 5 O at 1.61 to 1.83 Å, where V had 4 O at 1.72 Å, and lies 0.7 Å off the site, and one O atom has moved 1.0 Å towards the defect's site. At a charge of 0 the defect has the localised hole. 68% of its orbital is on one O, with 13% on another O nearby. The first O's bond to Si, of 1.67 Å, lengthens by 0.04 Å, and its 2 bonds to Y, of 2.31 to 2.36 Å, lengthen by 0.17 Å.", "At a charge of 0 the defect can capture an electron from the conduction-band bottom, which frees 3.11 eV. The atoms then move, by 2.1 amu^½ Å in mass-weighted distance, and give 1.05 eV to phonons, so the emission peaks at 2.06 eV. Of that relaxation, 0.33 eV is the correction for the cell's size, mostly for the ions' polarisation beyond it. The motion and its forces are only those within the cell. By the forces that set off that motion, the phonons' mean energy is 62 meV, and so the Huang–Rhys factor is 17. That makes the band 0.60 eV wide at half its height in the cold, and 0.66 eV at 300 K. The two states' parabolas cross 1.0 eV up, which is the classical barrier to capture without light. Any error in HSE06's gap passes into these energies. Stiff modes rule the phonons' mean energy, so the Huang–Rhys factor is a lower bound. The electron is taken from its band's edge, though by this method it first traps itself in this crystal, by 0.64 eV, which would lower the zero-phonon line by as much. In our tests in GaN, this method's emission peaks were 0.15 to 0.9 eV too low.", "A state at a charge of +2 isn't counted, since this method can't put a further, loosely held hole on the same footing as the trapped first one.", "By this method a hole also traps itself in the perfect crystal, by 0.31 eV, so no more than the rest of its depth binds it to the defect.", "O₂ is taken as no richer than at 1000 K and 1 bar, and all else is at 0 K. With the Fermi level less than 1.54 eV below the conduction-band bottom its energy is below zero, so it would form until it had pushed the Fermi level back.", "With two or more holes, this defect may have a lower structure than the search found, since two O atoms can then bond, and not every pair was tried. So the values that this is likeliest to change aren't given, and the others are for the structures that were found.", "The remaining notes are on the crystal's structure and ground state.", "The crystal lies 24 meV per atom above another structure of this formula, a measured one (COD 9009764) in space group I4_1/amd."]}, "run_times": {"this_property": ["Our DFT code, r²SCAN single point, 7 runs: from 4 s (12 atoms, 75 k-points) to 1.8 min (60 atoms, 1 k-point, spin-polarised) on 4 vCPUs (Intel Xeon), summing to 6.1 min.", "Our DFT code, HSE06 single point with band energies (12 atoms, 32 k-points, bands at 2 k-points): 19 s on 16 vCPUs (Intel Xeon).", "Our DFT code, r²SCAN single point with band energies, 2 runs (12 atoms, 128 k-points): 6 s (bands at 4 k-points) and 19 s (bands at 15 k-points) on 4 vCPUs.", "Our DFT code, r²SCAN DFPT Γ-point phonons, permittivity and Born charges with their ground state (12 atoms, 75 k-points, further k-points of its own for the field's response): 27 s on 4 vCPUs (Intel Xeon 6975P-C).", "pydefect, finite-size charge corrections, 23 runs: 1 to 5 s each on 4 vCPUs (AMD EPYC), summing to 52 s.", "Its runs, timed or not, include those on the perfect crystal, and any on an element, but not those behind its hull of competing phases."]}}